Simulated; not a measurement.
{"material": "amorphous Hf₀.₈Be₀.₂O₁.₈ on Si", "family": "amorphous insulators on silicon, germanium and other cubic channels", "design": {"channel": "Si", "host": "Hf", "guest": "Be", "share": 0.2, "nitrogen": 0}, "what": "one cell of amorphous Hf₀.₈Be₀.₂O₁.₈", "formula": "Be7Hf28O63", "method": "Quenched from the melt with the learned potential PET-MAD, which also gave the vibrations, and relaxed with its cell in r²SCAN (our DFT code). The gap with vibrations is from one snapshot, so its difference from the gap at rest is noisy. A gap is at Γ. It passes over one filled level for every 20 anions, and up to as many empty ones that are spread over fewer than ten atoms. The optical permittivity is from r²SCAN in VASP.", "check_against_measurements": {"summary": "This method failed its check, against internal photoemission from one group on 12 channels and photoemission from seven groups on silicon. Between channels, a change in the insulator's conduction edge over the channel's valence edge was 0.68 eV off (root mean square), where 0.5 was allowed and predicting no change gives 0.70. A change of insulator was 0.69 eV off for electrons, against 0.64, and 0.87 for holes, against 0.92. Without silica, both were about twice as far off as predicting no change. Against internal photoemission, the conduction edges of insulators other than silica lay 0.5 eV too low on silicon, on average, and 0.5 eV too high on germanium. Barriers for holes were 0.7 eV too high on average, and Al₂O₃'s and HfO₂'s on silicon 0.9 to 2.3 eV too high. Nine of the alloy channels weren't compared, SiGe among them. The channel's gap, which the barrier for electrons subtracts, is unchecked, as are the density, the permittivity and the bonds.", "properties": {}}, "caveats": ["By our own rule, a cell is partly crystallised if its cations' strongest Bragg peak is over half a perfect crystal's. Glassy ones have 0.15 to 0.4 of it, and some lie between.", "The hybrid's gaps of these glasses can miss those of real films by about 2 eV either way. Silica's is 9.9 eV against a measured 8.9 (Afanas'ev and Stesmans, 2000)."], "quench_ps": 13.8, "partly_crystallised": false, "density_g_cm3": 8.269, "optical_permittivity_zz": 3.901, "gap_ev": {"r2scan": 4.74, "hse06": 5.865, "dielectric_dependent_pbe0": 6.697, "dielectric_dependent_pbe0_with_vibrations": 6.502}, "cations": {"Be": {"anions_around": 3.143, "median_bond_angstrom": 1.553}, "Hf": {"anions_around": 6.643, "median_bond_angstrom": 2.125}}, "largest_force_left_ev_angstrom": 0.046, "structure_from_learned_potential": {"lattice_angstrom": [[10.672, 0.0, 0.0], [0.0, 10.672, 0.0], [0.0, 0.0, 10.672]], "sites_fractional": [["O", 0.8548, 0.3439, 0.8025], ["Hf", 0.88, 0.9761, 0.8324], ["O", 0.2028, 0.7089, 0.1432], ["O", 0.6212, 0.3168, 0.7635], ["Hf", 0.8051, 0.4736, 0.4765], ["Hf", 0.8781, 0.7646, 0.6013], ["O", 0.1978, 0.0085, 0.6463], ["Hf", 0.2276, 0.3406, 0.7789], ["O", 0.0201, 0.539, 0.1034], ["O", 0.7915, 0.519, 0.2964], ["Hf", 0.12, 0.372, 0.4913], ["O", 0.5982, 0.5655, 0.8433], ["O", 0.496, 0.744, 0.621], ["O", 0.2606, 0.9095, 0.0023], ["O", 0.966, 0.8047, 0.211], ["Hf", 0.7663, 0.862, 0.1445], ["Hf", 0.2719, 0.9509, 0.81], ["Hf", 0.4255, 0.6409, 0.7831], ["O", 0.6012, 0.7562, 0.081], ["Hf", 0.6958, 0.4041, 0.9072], ["O", 0.3144, 0.0427, 0.4139], ["O", 0.1005, 0.6891, 0.9224], ["Hf", 0.2089, 0.552, 0.0107], ["Be", 0.8726, 0.2505, 0.6794], ["O", 0.8651, 0.1052, 0.9726], ["O", 0.9462, 0.9295, 0.655], ["O", 0.9467, 0.7314, 0.4287], ["O", 0.4414, 0.014, 0.695], ["O", 0.3568, 0.1897, 0.1822], ["Hf", 0.9642, 0.5009, 0.7387], ["O", 0.9319, 0.3678, 0.5888], ["O", 0.7087, 0.7765, 0.3036], ["Be", 0.8997, 0.5711, 0.0266], ["O", 0.1171, 0.9957, 0.1642], ["O", 0.6215, 0.5724, 0.4527], ["O", 0.3077, 0.3335, 0.4723], ["O", 0.4174, 0.0676, 0.9433], ["O", 0.7134, 0.8498, 0.5426], ["O", 0.8278, 0.3299, 0.0404], ["Hf", 0.4907, 0.3951, 0.4793], ["Hf", 0.3844, 0.7717, 0.1228], ["Hf", 0.081, 0.8374, 0.0454], ["Be", 0.9814, 0.8498, 0.3521], ["O", 0.1838, 0.188, 0.8996], ["O", 0.0216, 0.6842, 0.7009], ["O", 0.841, 0.5621, 0.8944], ["Hf", 0.2356, 0.1079, 0.0653], ["O", 0.8043, 0.6519, 0.1065], ["Hf", 0.7104, 0.1685, 0.426], ["Hf", 0.7424, 0.1721, 0.1173], ["O", 0.138, 0.4653, 0.6562], ["O", 0.0654, 0.2062, 0.4168], ["O", 0.071, 0.2188, 0.1135], ["O", 0.0121, 0.4907, 0.3911], ["O", 0.0784, 0.4183, 0.889], ["O", 0.3129, 0.4143, 0.081], ["O", 0.6833, 0.0432, 0.7789], ["Hf", 0.0292, 0.0806, 0.576], ["Be", 0.5066, 0.0045, 0.0455], ["O", 0.5905, 0.2515, 0.9934], ["O", 0.6797, 0.3411, 0.4945], ["O", 0.4529, 0.685, 0.2659], ["Be", 0.6731, 0.8678, 0.4076], ["O", 0.4367, 0.9532, 0.1654], ["O", 0.6044, 0.4813, 0.0828], ["O", 0.6495, 0.0055, 0.0643], ["O", 0.8705, 0.8484, 0.9827], ["Be", 0.1284, 0.726, 0.7865], ["Hf", 0.4562, 0.0768, 0.3072], ["O", 0.8353, 0.1493, 0.5615], ["O", 0.073, 0.9385, 0.8733], ["O", 0.3062, 0.4986, 0.8358], ["O", 0.3853, 0.2464, 0.731], ["O", 0.8425, 0.022, 0.2048], ["Hf", 0.5967, 0.8881, 0.6922], ["O", 0.5948, 0.2081, 0.2419], ["Hf", 0.6199, 0.6061, 0.2377], ["O", 0.7673, 0.8083, 0.7719], ["Hf", 0.9479, 0.6131, 0.2592], ["O", 0.2686, 0.7723, 0.7619], ["O", 0.6213, 0.9997, 0.3791], ["O", 0.536, 0.8017, 0.8484], ["O", 0.8335, 0.2269, 0.2938], ["O", 0.963, 0.1498, 0.7567], ["Hf", 0.9798, 0.2518, 0.9396], ["Hf", 0.3302, 0.1402, 0.5708], ["Hf", 0.4748, 0.3489, 0.1378], ["Hf", 0.6969, 0.7044, 0.9203], ["O", 0.4961, 0.4398, 0.2985], ["Be", 0.5301, 0.6272, 0.5494], ["O", 0.003, 0.9788, 0.4072], ["O", 0.1598, 0.2304, 0.6275], ["O", 0.4498, 0.5209, 0.6134], ["O", 0.8187, 0.5816, 0.6281], ["Hf", 0.0001, 0.1171, 0.265], ["O", 0.3734, 0.6589, 0.977], ["Hf", 0.5388, 0.1631, 0.8171], ["O", 0.5055, 0.1915, 0.4813]]}, "structure_after_r2scan": {"lattice_angstrom": [[10.371, 0.249, 0.113], [0.249, 10.891, -0.041], [0.113, -0.041, 10.797]], "sites_fractional": [["O", 0.8556, 0.3457, 0.8032], ["Hf", 0.8755, 0.9762, 0.8292], ["O", 0.2028, 0.7151, 0.1383], ["O", 0.623, 0.3162, 0.7754], ["Hf", 0.8022, 0.4749, 0.4736], ["Hf", 0.8849, 0.7638, 0.599], ["O", 0.1976, 0.0047, 0.6424], ["Hf", 0.2286, 0.3426, 0.7767], ["O", 0.0274, 0.54, 0.1084], ["O", 0.7933, 0.5186, 0.2941], ["Hf", 0.1142, 0.3638, 0.4911], ["O", 0.605, 0.569, 0.8475], ["O", 0.5, 0.739, 0.628], ["O", 0.2665, 0.9052, 0.9919], ["O", 0.9643, 0.8065, 0.211], ["Hf", 0.7638, 0.8677, 0.1494], ["Hf", 0.267, 0.9418, 0.8039], ["Hf", 0.4276, 0.6367, 0.7858], ["O", 0.5989, 0.768, 0.079], ["Hf", 0.6941, 0.4063, 0.9159], ["O", 0.3195, 0.0464, 0.4157], ["O", 0.0945, 0.6922, 0.9265], ["Hf", 0.2122, 0.5568, 0.0107], ["Be", 0.8684, 0.2521, 0.681], ["O", 0.8594, 0.1085, 0.9636], ["O", 0.946, 0.9275, 0.6513], ["O", 0.9591, 0.7344, 0.4268], ["O", 0.438, 0.0109, 0.698], ["O", 0.3533, 0.1942, 0.1816], ["Hf", 0.9581, 0.4988, 0.737], ["O", 0.9256, 0.3644, 0.5892], ["O", 0.7096, 0.7732, 0.3044], ["Be", 0.9063, 0.5729, 0.0294], ["O", 0.1301, 0.99, 0.1642], ["O", 0.6189, 0.5753, 0.4495], ["O", 0.3061, 0.3316, 0.4704], ["O", 0.4228, 0.0737, 0.9485], ["O", 0.7125, 0.8519, 0.5412], ["O", 0.8294, 0.3282, 0.0418], ["Hf", 0.4854, 0.395, 0.4799], ["Hf", 0.3868, 0.7773, 0.1149], ["Hf", 0.0797, 0.8416, 0.0466], ["Be", 0.986, 0.8498, 0.3497], ["O", 0.1878, 0.1844, 0.8953], ["O", 0.0202, 0.6783, 0.7057], ["O", 0.846, 0.5615, 0.8999], ["Hf", 0.2444, 0.1033, 0.0616], ["O", 0.8061, 0.6554, 0.1085], ["Hf", 0.7095, 0.168, 0.4264], ["Hf", 0.7472, 0.1741, 0.1182], ["O", 0.1361, 0.4588, 0.6541], ["O", 0.0669, 0.2002, 0.4178], ["O", 0.0682, 0.2061, 0.1076], ["O", 0.0078, 0.49, 0.3953], ["O", 0.0748, 0.4127, 0.8867], ["O", 0.3086, 0.4178, 0.0857], ["O", 0.6811, 0.0379, 0.7792], ["Hf", 0.0273, 0.0774, 0.5734], ["Be", 0.506, 0.0071, 0.0481], ["O", 0.5879, 0.2572, 0.9994], ["O", 0.6791, 0.3428, 0.4873], ["O", 0.4463, 0.6944, 0.2626], ["Be", 0.6758, 0.868, 0.4066], ["O", 0.4238, 0.9602, 0.162], ["O", 0.5998, 0.4842, 0.0895], ["O", 0.6471, 0.0138, 0.0761], ["O", 0.8606, 0.851, 0.9818], ["Be", 0.1233, 0.7224, 0.7909], ["Hf", 0.4575, 0.0808, 0.3013], ["O", 0.8303, 0.1523, 0.5639], ["O", 0.0707, 0.9365, 0.8717], ["O", 0.3054, 0.4981, 0.836], ["O", 0.3925, 0.2462, 0.7262], ["O", 0.8553, 0.023, 0.1903], ["Hf", 0.5942, 0.8829, 0.6954], ["O", 0.5928, 0.214, 0.2471], ["Hf", 0.6168, 0.6075, 0.241], ["O", 0.7694, 0.806, 0.7705], ["Hf", 0.9473, 0.6163, 0.2622], ["O", 0.2637, 0.7662, 0.7609], ["O", 0.6319, 0.9992, 0.3654], ["O", 0.5307, 0.8021, 0.8504], ["O", 0.8353, 0.2202, 0.2926], ["O", 0.9593, 0.1456, 0.7522], ["Hf", 0.9831, 0.2456, 0.9335], ["Hf", 0.3342, 0.1344, 0.575], ["Hf", 0.4726, 0.3525, 0.1467], ["Hf", 0.7017, 0.7094, 0.9217], ["O", 0.4879, 0.4464, 0.3043], ["Be", 0.527, 0.625, 0.5513], ["O", 0.0001, 0.9773, 0.404], ["O", 0.1605, 0.2276, 0.6289], ["O", 0.449, 0.5208, 0.6149], ["O", 0.8196, 0.5859, 0.6206], ["Hf", 0.0074, 0.1122, 0.2651], ["O", 0.3784, 0.6553, 0.9763], ["Hf", 0.5411, 0.1669, 0.8245], ["O", 0.5091, 0.1889, 0.4828]]}, "run_times": ["r²SCAN and HSE06 on the channel's crystal in our DFT code (8 atoms): 26 s on 16 vCPUs (Intel Xeon).", "melt, quench and vibrations of the glass with PET-MAD, 6 runs (98 atoms): 2,570 to 3,251 s each on 4 vCPUs (AMD EPYC).", "r²SCAN relaxation of the glass in our DFT code, 6 runs (98 atoms): 114 to 414 s each on 16 vCPUs (AMD EPYC, Intel Xeon).", "levels of the glass in our DFT code, once with HSE06 and twice with dielectric-dependent PBE0, 6 runs (98 atoms): 385 to 1,327 s each on 16 vCPUs (AMD EPYC, Intel Xeon).", "melt and quench of the insulator on the channel with PET-MAD, 10 runs (216 atoms): 940 to 1,894 s each on 16 vCPUs (AMD EPYC).", "r²SCAN relaxation of the stack in our DFT code, 10 runs (216 atoms): 102 to 387 s each on 16 vCPUs (AMD EPYC, Intel Xeon)."]}